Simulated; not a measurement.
{"formula": "K2RhF6", "space_group": "P-3m1", "property": "refractive index and optical absorption", "method": {"name": "r²SCAN by independent particles, moved to HSE06's gap, without excitons, local fields, phonons or spin–orbit coupling", "program": "dft", "known_error": "We have no test on magnets, and in our tests on 54 other crystals with direct gaps over 1.2 eV, it missed the refractive index measured below the gap by 3% on average."}, "notes": ["The onsets share the error of HSE06's gap. In our one test on a magnet of a 4d or 5d metal HSE06's gap was about 2 eV wider than the measured one, and in 44 magnetic insulators of 3d metals it missed by 0.7 eV on average.", "The remaining notes are on the crystal's structure and ground state.", "r²SCAN can choose the wrong magnetic order, or give one to a crystal that really has none."], "caution": "Some of these results are doubtful; see the notes after them.", "values": {"refractive_index_at_long_wavelengths": 1.63, "electronic_permittivity": 2.66, "refractive_index_at_589_nm": 1.7, "refractive_index_at_589_nm_by_polarisation": {"across c": 1.73, "along c": 1.63}, "birefringence_at_long_wavelengths": 0.046, "birefringence_at_589_nm": 0.101, "abbe_number": null, "onset_of_direct_absorption_at_1_per_μm_eV": 2.36, "onset_above_band_gap_eV": 0.11, "onset_of_direct_absorption_at_10_per_μm_eV": 2.48, "direct_absorption_at_589_nm_per_μm": 0, "efficiency_of_an_ideal_solar_cell_0.5_μm_thick_by_direct_absorption_percent": 5.8}, "structure": {"cell": {"a": 5.716, "c": 4.61}, "sites": [["K", "2d", "1/3", "2/3", 0.286], ["Rh", "1a", 0, 0, 0], ["F", "6i", 0.1618, 0.8382, 0.7707]], "relaxed_in": "r²SCAN", "starting_structure": "a calculated one from the Materials Project"}, "ground_state": {"method": "r²SCAN", "program": "dft", "energy_above_hull_meV_per_atom": 0, "magnetic_order": "antiferromagnetic"}, "notes_on_the_results": {"notes": ["Every transition is moved up by 1.83 eV, which makes the least direct gap 2.36 eV, as in HSE06. The band gap in HSE06 is 2.25 eV, and without phonons nothing is absorbed between the two.", "The transition across r²SCAN's least direct gap is forbidden or nearly so: its Kane energy 2|p|²/m is under 0.01 eV. No transition at that point up to 3.0 eV higher has a mean Kane energy of 1 eV.", "Some polarisation reaches 1 per μm at 2.36 eV, and each has done so by 3.41 eV. But they don't all reach it at once until 4.68 eV. By axis, it is first reached at 2.36 eV across c and 3.40 eV along c.", "Up to 9 eV, the mean ε₂, smoothed, has 5 peaks, of which the lowest in energy and the most prominent are 0.64 at 2.5 eV, 0.34 at 3.5 eV, 2.2 at 5.1 eV and 4.1 at 7.9 eV.", "The mean index doesn't rise from 656 nm to 486, where it is 1.67 and 1.35, so it has no Abbe number.", "Sunlight (AM1.5G) offers 9.7 mA/cm² above the band gap of 2.25 eV, of which a film 500 nm thick on a mirror, with no reflection at its front, absorbs 3.3 by direct transitions. With only the radiative loss of a perfect absorber with that gap, a film's efficiency would be 5.8%. That is as uncertain as the absorption near the edge.", "The shift exceeds the gap that it corrects, so the strength of the absorption near the edge is uncertain. Where that absorption is strong, the index is uncertain too, even at long wavelengths. In a magnet one shift for all transitions is crude, and those within an ion's own shell, which colour many such crystals, are missing.", "The remaining notes are on the crystal's structure and ground state.", "Learned potentials relaxed some other structures of this formula and put them higher, and DFT didn't calculate them, so one may still be lower.", "Without a U, the gap in r²SCAN of a compound with moments on an open d shell can be several times too narrow.", "The ground state leaves out spin–orbit coupling, which is strong on Rh, and can change or remove the moments, and with them the order and any gap."]}, "run_times": {"this_property": ["HSE06 single point with band energies (18 atoms, 36 k-points, bands at 3 k-points, spin-polarised): 38 s on 16 vCPUs (AMD EPYC).", "r²SCAN single point with independent-particle optics, 2 runs (18 atoms, 192 k-points, spin-polarised): 18 s (1 k-point for the optics, 34 empty bands) and 7.3 min (66 empty bands) on 16 vCPUs (AMD EPYC).", "Together these used 2.2 vCPU-hours."]}}